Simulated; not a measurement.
{"formula": "Y5Co2Au", "space_group": "I4/mcm", "property": "magnetic ground state among collinear orders", "method": {"name": "r²SCAN", "program": "dft", "known_error": "On metals of V to Ni other than oxides and halides in our tests, it told rightly whether a magnet has a net moment or is an antiferromagnet in 82 of 96, made strong magnets' net moments 14% too large on average, and gave moments to 13 of 22 that have no magnetic order. Its competing phases and elements may have used any of our builds. Put on one zero, their energies agreed within 0.13 meV per atom in nine of ten, but about one magnetic run in fifty ended in another state."}, "notes": ["The moments are spins alone, and a site's is that within a sphere whose radius is about 0.4 of its atom's shortest bond.", "A label such as Y2 counts that element's sites, in the structure's order.", "The values with spin–orbit coupling rest on a further run, with no atom moved and the spins started along c. All the others leave it out.", "r²SCAN puts the magnetic metals Cr, Fe and Co too low in energy beside many of their compounds, so one that has been made can seem unstable, most of all where that element is among its competing phases.", "Plain r²SCAN's moments in the antiferromagnetic metals that we tested were about right where the measured ones are large, but 1 to 2 μB too high where those are about 2 μB or less. Plain r²SCAN also gives moments, small or large, to many metals that have no magnetic order."], "caution": "Some of these results are doubtful; see the notes after them.", "values": {"magnetic_order": "antiferromagnetic", "kind_of_order_is_decided_in_this_method": true, "net_moment_μB_per_formula_unit": 0.0, "site_moments_μB": {"Y2": [0.12, -0.12, 0.02, -0.02], "Co": [1.23, -1.23, 1.19, -1.19]}, "with_spin_orbit": {"sizes_of_spin_moments_μB": {"Co": 1.21}}, "without_it_on_the_same_k_points": {"sizes_of_spin_moments_μB": {"Co": 1.21}}, "list_of_orders": [{"order": "the ground state's order (spins opposed in half of the Co–Co pairs at 4.22 Å and all at 7.25 Å)", "energy_meV_per_magnetic_atom": -29}, {"order": "spins opposed in half of the Co–Co pairs at 4.22 Å and none at 7.25 Å", "energy_meV_per_magnetic_atom": -20}, {"order": "spins opposed in all of the Co–Co pairs at 4.22 Å and none at 7.25 Å", "energy_meV_per_magnetic_atom": -7.5}, {"order": "spins opposed in none of the Co–Co pairs at 4.22 Å and all at 7.25 Å", "energy_meV_per_magnetic_atom": -5.1}, {"order": "parallel spins on Co", "energy_meV_per_magnetic_atom": 0}]}, "structure": {"cell": {"a": 7.314, "c": 14.276}, "sites": [["Y", "4c", 0, 0, 0], ["Y", "16l", 0.1749, 0.6749, 0.1396], ["Co", "8h", 0.3926, 0.8926, 0], ["Au", "4a", 0, 0, 0.25]], "relaxed_in": "r²SCAN", "starting_structure": "a calculated one from the Alexandria database"}, "ground_state": {"method": "r²SCAN", "program": "dft", "energy_above_hull_meV_per_atom": 36}, "notes_on_the_results": {"notes": ["By their coarse meshes of k-points, the list's energies can be several meV off.", "Spins are parallel out to 2.22 Å, and opposed in half of the Co–Co pairs at 4.21 Å and in all at 5.95 Å. The spins form alternating (110) layers, 1.1 to 3.0 Å apart.", "This is the lowest state found from ten collinear starts. The list's distances and energies, per Co, are from rougher runs with fewer k-points, on the structure relaxed from parallel spins. With the two compared states relaxed and with the full k-points, this state lies 32 meV per Co below the state whose large Co spins are parallel. The list leaves out further states, from −1.0 up.", "In its magnetic order, a distortion strains the crystal by up to 0.2%, which is averaged out in the structure that is given."]}}